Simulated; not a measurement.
{"formula": "Ag2Te", "space_group": "P2_12_12_1", "property": "band gap", "method": {"name": "HSE06, without phonons or spin–orbit coupling, but for the values that name the coupling", "program": "dft", "known_error": "In our tests HSE06 closed several narrow gaps, of up to 0.3 eV, and an optical one of 0.75 eV. A zero can also be false where the real crystal has a lower symmetry."}, "notes": ["The calculation keeps the crystal's symmetry, so it could miss a gap that needs orbitals or charges to order, or atoms to pair.", "The remaining notes are on the crystal's structure and ground state.", "r²SCAN puts Cu's and Ag's filled d levels too high, so such a compound's gap is typically 0.6 to 1.1 eV too narrow, and can close."], "values": {"band_gap_eV": 0.0, "band_gap_with_spin_orbit_eV": 0.0}, "measured": ["Measured on Ag2Te (P21/c): band gap 0.06 eV."], "structure": {"cell": {"a": 4.503, "b": 7.761, "c": 7.94}, "sites": [["Ag", "4a", 0.1175, 0.1689, 0.0971], ["Ag", "4a", 0.1177, 0.1386, 0.7329], ["Te", "4a", 0.1021, 0.5352, 0.088]], "relaxed_in": "r²SCAN", "starting_structure": "a calculated one from the Alexandria database"}, "ground_state": {"method": "r²SCAN", "program": "dft", "energy_above_hull_meV_per_atom": 8, "band_gap_eV": 0.0, "band_gap_with_spin_orbit_eV": 0.0, "magnetic_order": "none"}, "notes_on_the_results": {"notes": ["The valence and conduction bands overlap, by at least 0.13 eV.", "When HSE06 is made self-consistent with spin–orbit coupling, any gap is still under 0.05 eV.", "The remaining notes are on the crystal's structure and ground state.", "The crystal lies 8 meV per atom above another structure of this formula, one from our own calculations in space group P2_1/c."]}, "run_times": {"this_property": ["HSE06 single point with band energies (12 atoms, 54 k-points, bands at 4 k-points): 71 s on 16 vCPUs (AMD EPYC).", "HSE06 single point (12 atoms, 54 k-points): 38 s on 16 vCPUs (AMD EPYC).", "HSE06+SOC single point with band energies (12 atoms, 54 k-points, bands at 2 k-points): 9.7 min on 16 vCPUs (AMD EPYC).", "Together these used 3.1 vCPU-hours."]}}